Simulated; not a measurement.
{"formula": "Sc6Pt5Zn", "space_group": "Immm", "property": "orbital make-up of the electronic states", "method": {"name": "r²SCAN, with Löwdin's projections of the states", "program": "our DFT code", "known_error": "In our tests on 61 crystals, our DFT code and VASP agreed within 0.05 eV on a centre and 1 point on a share nine times in ten, but another choice of orbitals often changes a share by 10 to 60% of itself, and typically moves a centre by 0.1 eV, or by 0.3 for an early metal's d and 0.7 for a metal's p."}, "notes": ["Our DFT code projects the states on free atoms' orbitals, made orthogonal by Löwdin's method, and our own script averages over energy, so counts and shares are approximate.", "A shell's centre is the mean energy of the middle 80% of its filled states, over all its element's atoms, and its marks are the means around their 10% and 90% points. Its count includes its share of the bonds, so a formally empty shell has one too.", "In our tests against measurement (in arXiv:1505.05245 and arXiv:2007.11150), r²SCAN put the d states of Zn and Cd 1.6 to 3.2 eV too high.", "Energies are from the Fermi level, and states are counted down to −12 eV, or −17 for Sc 3d and Zn 3d. A shell may have gaps between its marks, so its centre is a mean and needn't be a level. Weight in a distant band can pull a mark far out, and the centre too.", "Densities of states are of both spins, and are converged to about 5%, except beside narrow peaks and in dips. Those at the Fermi level are averaged over about 0.1 eV, so beside a steep edge they take in its tail.", "The rest of the states lies in shells that aren't named, such as most elements' outer s, or in no orbital, as between the atoms. Most metals' empty p shells aren't projected on, so their neighbours' counts and shares take in part of that weight.", "The d shell of Sc is wide enough to take in part of the neighbours' states, so its weight in the filled states and at the Fermi level can be too high.", "These states are calculated without spin–orbit coupling, which would split Pt 5d."], "structure": {"cell": {"a": 4.627, "b": 6.591, "c": 14.019}, "sites": [["Sc", "4g", 0, 0.2432, 0], ["Sc", "8l", 0, 0.2535, 0.3323], ["Pt", "2b", 0, 0.5, 0.5], ["Pt", "4i", 0, 0, 0.1753], ["Pt", "4j", 0.5, 0, 0.3445], ["Zn", "2c", 0.5, 0.5, 0]], "relaxed_in": "r²SCAN", "starting_structure": "a calculated one from the Alexandria database"}, "values": {"filled_shells": {"Sc 3d": {"electrons_per_atom": 1.9, "centre_eV": -2.77, "lower_mark_eV": -5.1, "upper_mark_eV": -0.3}, "Pt 5d": {"electrons_per_atom": 9.0, "centre_eV": -3.8, "lower_mark_eV": -4.9, "upper_mark_eV": -2.4}, "Zn 3d": {"electrons_per_atom": 9.9, "centre_eV": -7.48, "lower_mark_eV": -7.5, "upper_mark_eV": -7.4}}, "states_at_the_fermi_level_per_eV_per_atom": 0.57, "mean_states_per_eV_per_atom_in_ranges_from_the_fermi_level": {"−1.5 to 0 eV": 0.45, "−0.3 to 0 eV": 0.62, "0 to 0.3 eV": 0.5, "0 to 1.5 eV": 0.94}, "shares_at_the_fermi_level_percent": {"Sc 3d": 51, "Pt 5d": 17, "the rest": 32}, "states_at_the_fermi_level_per_eV_per_atom_of_its_element": {"Sc 3d": 0.58, "Pt 5d": 0.23, "Zn 3d": 0.014}}, "ground_state": {"method": "r²SCAN", "program": "our DFT code", "energy_above_hull_meV_per_atom": 6, "magnetic_order": "none"}, "notes_on_the_results": {"notes": ["Within 1.5 eV of the Fermi level the density of states, per eV and atom and averaged over about 0.1 eV, is highest (1.54) at the upper end of that range. Within 1.5 eV of the Fermi level it is lowest (0.30) at −1.40 eV."]}, "run_times": {"this_property": ["Our DFT code, r²SCAN single point with density of states (12 atoms, 8×8×8 k-mesh, 15×15×15 k-mesh for the density of states): 57 s on 16 vCPUs (AMD EPYC)."]}}